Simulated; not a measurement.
{"formula": "Mg4Se3S", "space_group": "R3m", "property": "electric field gradients and quadrupole couplings", "method": {"name": "r²SCAN+rVV10", "program": "dft", "known_error": "In our tests on 74 crystals, 83 quadrupole couplings of various elements lay typically 10% from the measured ones, and within 25% four times in five, though small ones can be far off."}, "notes": ["The gradients are for atoms at rest. Vzz is the tensor's principal value of largest size. A coupling is the size of eQVzz/h, for the isotope's tabulated quadrupole moment Q (Stone, IAEA, INDC(NDS)-0833, 2021). A site's number counts its element's sites in the structure's order.", "The remaining notes are on the crystal's structure and ground state.", "The gap in r²SCAN+rVV10 is typically 20 to 30% too narrow, by our tests."], "caution": "The crystal's structure or ground state is in some doubt; see the notes after the results.", "structure": {"cell": {"a": 4.14, "c": 40.621}, "sites": [["Mg", "3a", 0, 0, 0], ["Mg", "3a", 0, 0, 0.2483], ["Mg", "3a", 0, 0, 0.4965], ["Mg", "3a", 0, 0, 0.7447], ["Se", "3a", 0, 0, 0.1851], ["Se", "3a", 0, 0, 0.4334], ["Se", "3a", 0, 0, 0.9368], ["S", "3a", 0, 0, 0.6845]], "relaxed_in": "r²SCAN+rVV10", "starting_structure": "a calculated one from the Materials Project"}, "values": {"sites": {"Mg1": {"Vzz_1e21_V_per_m2": 0.16, "asymmetry": 0.0, "Vzz_axis": "along c (towards a neighbouring Se)", "isotope": "25Mg", "quadrupole_coupling_size_MHz": 0.772, "highest_NQR_line_MHz": 0.232}, "Mg2": {"Vzz_1e21_V_per_m2": 0.036, "asymmetry": 0.0, "Vzz_axis": "along c (towards a neighbouring Se)", "isotope": "25Mg", "quadrupole_coupling_size_MHz": 0.174, "highest_NQR_line_MHz": 0.052}, "Mg3": {"Vzz_1e21_V_per_m2": 0.035, "asymmetry": 0.0, "Vzz_axis": "along c (towards a neighbouring Se)", "isotope": "25Mg", "quadrupole_coupling_size_MHz": 0.17, "highest_NQR_line_MHz": 0.051}, "Mg4": {"Vzz_1e21_V_per_m2": -0.3, "asymmetry": 0.0, "Vzz_axis": "along c (towards a neighbouring S)", "isotope": "25Mg", "quadrupole_coupling_size_MHz": 1.46, "highest_NQR_line_MHz": 0.437}, "Se1": {"Vzz_1e21_V_per_m2": 1.19, "asymmetry": 0.0}, "Se2": {"Vzz_1e21_V_per_m2": 1.25, "asymmetry": 0.0}, "Se3": {"Vzz_1e21_V_per_m2": 1.18, "asymmetry": 0.0}, "S": {"Vzz_1e21_V_per_m2": -1.42, "asymmetry": 0.0, "isotope": "33S", "quadrupole_coupling_size_MHz": 2.39, "highest_NQR_line_MHz": 1.19}}}, "ground_state": {"method": "r²SCAN+rVV10", "program": "dft", "energy_above_hull_meV_per_atom": 39, "magnetic_order": "none"}, "notes_on_the_results": {"notes": ["The remaining notes are on the crystal's structure and ground state.", "Another structure of this formula, one from Alexandria in space group Pmn2_1, lies 11 meV per atom below the crystal."]}, "run_times": {"this_property": ["r²SCAN+rVV10 single point with electric field gradients (8 atoms, 196 k-points): 21 s on 4 vCPUs (AMD EPYC)."]}}